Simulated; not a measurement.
{"formula": "Al8C3N4", "space_group": "R-3m", "property": "dilute substitutional solute", "of": {"solute": "Y", "on_the_site_of": "Al"}, "method": {"name": "r²SCAN supercell, relaxed in a fixed cell and corrected for its strain", "program": "dft", "known_error": "In pure non-magnetic metals, plain r²SCAN missed 22 measured heats of solution by 0.13 eV on average and up to 0.5, 32 changes of volume by 0.6 Å³ and up to 3.8, with transition metals' the worst, and 18 bindings with a vacancy by 0.07 eV and up to 0.2, and all three heats at saturation were 0.3 to 0.7 eV too high; no compound was checked."}, "notes": ["An element's sites are numbered in the order in which the structure lists them."], "values": {"replaces": "Al", "site": ["Al", "6c", 0, 0, 0.2252], "heat_of_solution_from_its_element_eV": -0.13, "chemical_potential_of_the_replaced_atom_for_that_heat_from_its_element_eV": -0.39, "heat_of_solution_at_saturation_eV": 1.74, "change_of_volume_Å3_per_solute_atom": 12.8}, "structure": {"cell": {"a": 3.213, "c": 55.348}, "sites": [["Al", "6c", 0, 0, 0.0627], ["Al", "6c", 0, 0, 0.1501], ["Al", "6c", 0, 0, 0.2252], ["Al", "6c", 0, 0, 0.3158], ["C", "3a", 0, 0, 0], ["C", "6c", 0, 0, 0.1901], ["N", "6c", 0, 0, 0.0958], ["N", "6c", 0, 0, 0.2826]], "relaxed_in": "r²SCAN", "starting_structure": "a measured one from the Crystallography Open Database"}, "ground_state": {"method": "r²SCAN", "program": "dft", "energy_above_hull_meV_per_atom": 116, "magnetic_order": "none"}, "notes_on_the_results": {"notes": ["One atom of Y took the place of one of Al in a supercell of 105 atoms that repeats every 8.5 Å, and the atoms were relaxed in the fixed cell. Each of four unlike sites was calculated.", "Its heat of solution on Al3 is −0.13 eV, counted from hcp Y (space group P6_3/mmc, ferromagnetic in r²SCAN, unlike the real metal; the moments lower that metal by about 40 meV per Y atom), so dissolving it gives off heat. By these energies the host lies above a mixture of other phases, and so can't grow in equilibrium. The conditions that those would set stand in for its growth, and of them the one that favours the solute most is taken, with a chemical potential, counted from the element at 0 K, of −0.39 eV for Al, in equilibrium with elemental C and solid Al₄C₃ from the Materials Project. The heat would be −0.11 eV on Al1, 0.27 eV on Al4 and 2.68 eV on Al2. At saturation the heat on Al3 is 1.74 eV, with chemical potentials, counted from the elements at 0 K, of −1.58 eV for Y and −0.10 eV for Al, in equilibrium with solid Al₄C₃ from the Materials Project and solid YAl₃C₃ from the Materials Project. The higher the heat at saturation, the less dissolves there. The other elements' sites weren't calculated, and may be cheaper. The host lies 116 meV per atom above its competing phases of other formulas, and is taken as level with them for the chemical potentials, which is a convention: setting them by the host and some of those phases could move a heat by many times that much.", "With the Y on Al3, relaxing moves the nearest atoms: 1 C by 0.20 Å outwards; 3 N by 0.29 Å outwards. The Y ends 0.08 Å off the site, and as nearest neighbours has 1 C at 2.21 Å and 3 N at 2.24 Å. By the cell's stress and the host's bulk modulus, each atom of Y would swell the crystal by 12.8 Å³, or 116% of a mean atom's volume. For the fixed cell's strain, 0.05 eV has been taken off its energy there. For a large misfit, larger cells changed the heats by up to 0.2 eV in our three tests, and may change them by more. This state has no moments, and no run started with one on the solute.", "On Al1 the Y would change the volume by +12.5 Å³, and has 4 N at 2.11 to 2.25 Å. On Al4 it would change the volume by +11.5 Å³, and has 1 N at 2.10 Å and 3 C at 2.36 Å. On Al2 it would change the volume by +11.1 Å³, and has 4 C at 2.11 to 2.49 Å.", "No site between the atoms was calculated. Each cell was relaxed again after the Y had been pushed 0.3 Å off its place, so that no symmetry could hold it. That gained no more than 0.02 eV. A lower form may still have been missed. Zero-point motion and the entropy of vibrations are left out."]}, "run_times": {"this_property": ["Choice of a supercell: 1 s on 16 vCPUs (AMD EPYC).", "r²SCAN single point (15 atoms, 1,029 k-points): 22 s on 16 vCPUs (AMD EPYC).", "r²SCAN single point, 6 runs: from 18 s (15 atoms, 1,029 k-points) to 5.0 min (105 atoms, 147 k-points) on 16 vCPUs (AMD EPYC), summing to 17 min.", "r²SCAN relaxation in a fixed cell, 12 runs (105 atoms, 24 k-points): from 54 s (6 steps) to 2.0 min (5 steps) on 16 vCPUs (AMD EPYC), summing to 14 min.", "Together these used 8.3 vCPU-hours.", "Its runs, timed or not, include those on the perfect crystal, but not any shared ones behind its elements' energies and its competing phases."]}}